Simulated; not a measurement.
{"formula": "GaCrSbO6", "space_group": "P4_2nm", "property": "magnetocrystalline anisotropy and orbital moments", "method": {"name": "r²SCAN with spin–orbit coupling, in the projected form, by second variation, without the spins' canting", "program": "dft", "known_error": "Our tests hardly cover such a crystal, and so don't give its error. r²SCAN has no unique form for spins that can tilt. On 60 random magnets with small cells, in the DFT code but with older PAW data and coarser k-meshes, the spin–orbit part in its multicollinear form, which we trust less, differed from the projected form's by a median of 21%, and had the other sign for 6."}, "notes": ["These values belong to the calculated collinear order, which may well not be the real one, and another order would have others.", "The anisotropy is for 0 K, and includes the dipolar energy. We haven't tested the orbital moments against measurements.", "An element's sites are numbered as they come in the structure.", "The remaining notes are on the crystal's structure and ground state.", "r²SCAN+U can choose the wrong magnetic order, or give one to a crystal that really has none."], "caution": "Some of these results are doubtful; see the notes after them.", "values": {"anisotropy_constant_MJ_per_m3": 0.042, "anisotropy_energy_meV_per_magnetic_atom": 0.024, "easy_axis": "c", "direction_is_clear_of_the_known_error": false, "orbital_moments_μB": {"spins along c": {"Cr": -0.025}, "spins along a": {"Cr": -0.029}}}, "structure": {"cell": {"a": 4.528, "c": 9.055}, "sites": [["Ga", "2a", 0, 0, 0], ["Cr", "2a", 0, 0, 0.3319], ["Sb", "2a", 0, 0, 0.6651], ["O", "4c", 0.1921, 0.1921, 0.1686], ["O", "4c", 0.1942, 0.1942, 0.4945], ["O", "4c", 0.2029, 0.2029, 0.8325]], "relaxed_in": "r²SCAN+U (U = 1 eV on Cr)", "starting_structure": "a calculated one from the Alexandria database"}, "ground_state": {"method": "r²SCAN+U", "program": "dft", "energy_above_hull_meV_per_atom": 27, "magnetic_order": "antiferromagnetic", "kind_of_order_is_decided_in_this_method": false}, "notes_on_the_results": {"notes": ["In the calculated order, spins are opposed in all of the Cr–Cr pairs at 4.53 Å and in half at 5.54 Å. The real crystal's pattern can be another.", "These values may be far off, even in sign, since it is an insulator whose Cr has 2 of one spin's d orbitals, and none of the other's, over 80% full.", "Spin–orbit coupling is added to the collinear state by second variation. In r²SCAN the spin moments within atomic spheres are Cr ±1.71, O3 ±0.05 μB. This calculation leaves out the U, so its moments and gap differ from the ground state's. Without spin–orbit coupling, and on a rough k-mesh, the gap is about 0.7 eV.", "The easy axis comes out as c. Spins at right angles to it, along a, cost 0.0243 meV per magnetic atom more, so K = 0.042 MJ/m³. K is less than semilocal functionals usually miss by in an insulator, so which direction is easier isn't settled.", "In meV per magnetic atom, the energy along a less that along c is made of +0.0165 from spin–orbit coupling in second variation and +0.0078 from the dipolar fields between the atoms (without a sample's shape). Half the change in each element's spin–orbit energy is Ga −0.0014, Cr +0.0253, Sb −0.0086, O +0.0009. That splits what two elements cause together equally between them, and would add up to the first part if second order were exact.", "Orbital moments are means over a site's atoms, projected on orthogonalised (Löwdin) atomic orbitals, in second variation, and positive where parallel to the atom's spin.", "The dipolar part is summed over the spin density of the run without spin–orbit coupling. It leaves out each atom's field on itself, taking an atom to be all the points that lie nearest to it. With touching spheres as the atoms, it would be +0.0071 meV per magnetic atom, in place of +0.0078.", "In its projected form, r²SCAN sees the spin density only along the direction that is being tested, so a tilt of the spins away from that direction has no exchange field. Symmetry lets the spins cant when they lie along some of these directions. The projected form leaves out the energy of that canting, which can exceed the whole anisotropy, and reverse its sign. Second variation in the multicollinear form, which includes canting but can also give an ion a false anisotropy, above all one of spin ½, would make the whole energy along a less that along c +0.042 meV per magnetic atom, in place of +0.024.", "The finest k-mesh has 600 points, with a smearing of 0.05 eV. The directions are compared by their free energies at that smearing. The PAW data and the cutoff, of 594 eV, are the defaults of the DFT code.", "The remaining notes are on the crystal's structure and ground state.", "The magnetic order is undecided, since the lowest states are too close to rank with confidence.", "The gap depends on the order: in r²SCAN+U and on the same k-points, another state, with a net moment of 2.0 μB per formula unit, has a gap that is 0.29 eV narrower.", "In our tests on oxides of tetravalent or pentavalent Cr, so narrow a gap in r²SCAN with a U was typically a quarter of HSE06's. So it may be several times too narrow, though the only one that we could set against measurement was too wide."]}, "run_times": {"this_property": ["r²SCAN single point (36 atoms, 75 k-points, spin-polarised): 32 s on 8 vCPUs (Intel Xeon).", "NumPy and SciPy, dipolar sum over the spin density: 18 s on 8 vCPUs (Intel Xeon).", "r²SCAN single point with force-theorem magnetic anisotropy, continued from the converged state, 2 runs (36 atoms, 75 k-points, 600-point k-mesh for the non-self-consistent bands, spin-polarised): 7.9 to 10 min each on 8 vCPUs (Intel Xeon).", "Together these used 2.5 vCPU-hours."]}}